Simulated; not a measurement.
{"formula": "LuCoC2", "space_group": "Amm2", "property": "sound speeds, the Debye temperature, and rough estimates of the thermal conductivity", "method": {"name": "Christoffel's equation for sound, starting from the crystal as relaxed in vdW-DF2", "program": "VASP 6.6.1", "run_in": "vdW-DF2", "by_quantity": ["Debye temperature, longitudinal speed of sound, transverse speed of sound: vdW-DF2, from the elastic constants"], "in_general": "The elastic constants, from strained cells in the ground state's own method, give the speeds and the Debye temperature. Cahill's model gives the conductivity of a glass, and Slack's formula a rough one for the crystal, with no scattering calculated and the anharmonicity guessed from Poisson's ratio. In our test on 51 measured crystals, with r²SCAN's elastic constants, Slack's was typically off by a factor of 2.6, either way. The ground state's own program gives the stresses. Our own scripts fit the elastic constants to them, and apply the published formulas."}, "values": {"longitudinal_sound_speed_of_a_polycrystal_in_km/s": 5.42, "shear_sound_speed_of_a_polycrystal_in_km/s": 3.04, "Debye_mean_of_the_sound_speeds_in_km/s": 3.34, "highest_sound_speed_in_any_direction_in_km/s": 6.38, "lowest_sound_speed_in_any_direction_in_km/s": 2.69, "acoustic_impedance_of_a_polycrystal_in_MRayl": 47.4, "Debye_temperature_from_the_elastic_constants_in_K": 432, "least_lattice_thermal_conductivity_at_300_K_by_Cahill's_model_in_W/(m_K)": 1.05, "lattice_thermal_conductivity_at_300_K_by_Slack's_formula_in_W/(m_K)": null}, "structure": {"cell": {"a": 3.535, "b": 4.529, "c": 6.121}, "sites": [["Lu", "2a", 0, 0, 0], ["Co", "2b", 0.5, 0, 0.3774], ["C", "4e", 0.5, 0.1508, 0.6887]], "relaxed_in": "vdW-DF2", "starting_structure": "a calculated one from the Materials Project"}, "notes_on_the_results": {"notes": ["Sound, from the elastic constants by VASP's vdW-DF2: in a polycrystal 5.42 km/s lengthwise and 3.04 in shear, from a bulk modulus of 150 GPa, a shear modulus of 80.6 GPa and a density of 8.74 g/cm³. Its acoustic impedance is 47.4 MRayl.", "The three waves' speeds in km/s are 4.78, 2.77 and 2.69 along a; 6.33, 3.53 and 2.77 along b; 5.66, 3.53 and 2.69 along c. Over all directions they range from 2.69 to 6.38.", "Debye temperature: 432 K, from a mean speed of 3.34 km/s, which is over the single crystal's directions and weights the slowest waves most.", "Cahill's model gives 1.05 W/(m K) at 300 K for the conductivity that its lattice would have as a glass, which is roughly the least that it could have.", "In vdW-DF2 it is a metal, whose electrons carry and scatter heat, so Slack's estimate is left out."]}, "run_times": {"this_calculation": ["The learned potential PET-OMat, finite-difference Hessian to precondition DFT's relaxation, 6 runs (4 atoms): 11 to 12 s each on 4 vCPUs (Intel Xeon), summing to 69 s.", "VASP, vdW-DF2 relaxation in a fixed cell for the elastic constants, 6 runs (4 atoms, 7,581 k-points): from 36 min to 54 min (both of those: 3 steps) on 16 vCPUs (AMD EPYC), summing to 4.6 h.", "Together these used 73 vCPU-hours."]}}